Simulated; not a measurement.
{"formula": "Na3Ti2O2(PO4)2F", "space_group": "Fmm2", "property": "electric field gradients and quadrupole couplings", "method": {"name": "r²SCAN", "program": "dft", "known_error": "In our tests on 74 crystals, 83 quadrupole couplings of various elements lay typically 10% from the measured ones, and within 25% four times in five, though small ones can be far off."}, "notes": ["The gradients are for atoms at rest. Vzz is the tensor's principal value of largest size. A coupling is the size of eQVzz/h, for the isotope's tabulated quadrupole moment Q (Stone, IAEA, INDC(NDS)-0833, 2021). A site's number counts its element's sites in the structure's order.", "The remaining notes are on the crystal's structure and ground state.", "In a wide-gap oxide of Ti, V, Nb, Ta, Mo or W, the gap in r²SCAN is typically 0 to 15% below the measured edge of absorption, by our tests."], "caution": "Some of these results are doubtful; see the notes after them.", "values": {"sites": {"Na1": {"Vzz_1e21_V_per_m2": 1.31, "asymmetry": 0.18, "Vzz_axis": "along a", "isotope": "23Na", "quadrupole_coupling_size_MHz": 3.3, "highest_NQR_line_MHz": 1.66}, "Na2": {"Vzz_1e21_V_per_m2": 1.05, "asymmetry": 0.09, "Vzz_axis": "at 67° to its shortest bond (to O)", "isotope": "23Na", "quadrupole_coupling_size_MHz": 2.65, "highest_NQR_line_MHz": 1.33}, "Ti": {"Vzz_1e21_V_per_m2": -6.59, "asymmetry": 0.06, "isotope": "49Ti", "quadrupole_coupling_size_MHz": 39.3, "highest_NQR_line_MHz": 8.43}, "P": {"Vzz_1e21_V_per_m2": 0.67, "asymmetry": 0.86}, "O1": {"Vzz_1e21_V_per_m2": -3.2, "asymmetry": 0.09, "isotope": "17O", "quadrupole_coupling_size_MHz": 1.98, "highest_NQR_line_MHz": 0.593}, "O2": {"Vzz_1e21_V_per_m2": 8.79, "asymmetry": 0.21, "isotope": "17O", "quadrupole_coupling_size_MHz": 5.44, "highest_NQR_line_MHz": 1.62}, "O3": {"Vzz_1e21_V_per_m2": 8.51, "asymmetry": 0.19, "isotope": "17O", "quadrupole_coupling_size_MHz": 5.27, "highest_NQR_line_MHz": 1.57}, "F": {"Vzz_1e21_V_per_m2": 5.79, "asymmetry": 0.28}}}, "structure": {"cell": {"a": 9.065, "b": 10.58, "c": 9.1}, "sites": [["Na", "4a", 0, 0, 0], ["Na", "8d", 0.2148, 0, 0.2601], ["Ti", "8c", 0, 0.1988, 0.7269], ["P", "8b", 0.25, 0.25, 0.4875], ["O", "8c", 0, 0.142, 0.2155], ["O", "16e", 0.1516, 0.1659, 0.8906], ["O", "16e", 0.1586, 0.1601, 0.5843], ["F", "4a", 0, 0, 0.7459]], "relaxed_in": "r²SCAN", "starting_structure": "a calculated one from the Materials Project"}, "ground_state": {"method": "r²SCAN", "program": "dft", "energy_above_hull_meV_per_atom": 5, "magnetic_order": "none"}, "notes_on_the_results": {"notes": ["Where the asymmetry is near 1, Vzz's sign and axis say little."]}, "run_times": {"this_property": ["r²SCAN single point with electric field gradients (18 atoms, 6×6×6 k-mesh): 32 s on 4 vCPUs (Intel Xeon)."]}}